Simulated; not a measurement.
{"formula": "YCo2Zn10", "space_group": "Fmmm", "property": "magnetic ground state among collinear orders", "method": {"name": "r²SCAN", "program": "dft", "known_error": "On metals of V to Ni other than oxides and halides in our tests, it told rightly whether a magnet has a net moment or is an antiferromagnet in 82 of 96, made strong magnets' net moments 14% too large on average, and gave moments to 13 of 22 that have no magnetic order. Its competing phases and elements may have used any of our builds. Put on one zero, their energies agreed within 0.13 meV per atom in nine of ten, but about one magnetic run in fifty ended in another state."}, "notes": ["The moments are spins alone, and a site's is that within a sphere whose radius is about 0.4 of its atom's shortest bond.", "The polarisation is averaged over about 0.1 eV.", "Moments that are too large can reverse the polarisation's sign, as they do in iron.", "r²SCAN puts the magnetic metals Cr, Fe and Co too low in energy beside many of their compounds, so one that has been made can seem unstable, most of all where that element is among its competing phases.", "In our tests r²SCAN made most magnetic metals' net moments too large, a few by over half. A weak moment can be several times too large, and even a large one may not be real."], "caution": "Some of these results are doubtful; see the notes after them.", "structure": {"cell": {"a": 4.894, "b": 12.26, "c": 12.577}, "sites": [["Y", "4a", 0, 0, 0], ["Co", "8e", 0.25, 0.25, 0], ["Zn", "8d", 0.25, 0, 0.25], ["Zn", "16m", 0, 0.1128, 0.3922], ["Zn", "16m", 0, 0.1804, 0.1696]], "relaxed_in": "r²SCAN", "starting_structure": "a calculated one from the Alexandria database"}, "values": {"magnetic_order": "ferromagnetic", "kind_of_order_is_decided_in_this_method": true, "net_moment_μB_per_formula_unit": 2.96, "magnetisation_T": 0.18, "site_moments_μB": {"Y": 0.03, "Co": 1.56}, "spin_polarisation_at_fermi_level_percent": 10, "list_of_orders": [{"order": "parallel spins", "energy_meV_per_magnetic_atom": 0}, {"order": "spins opposed in none of the Co–Co pairs at 2.45 Å, none at 6.13 Å and all at 6.29 Å", "energy_meV_per_magnetic_atom": 13.8}, {"order": "spins opposed in none of the Co–Co pairs at 2.45 Å, all at 6.13 Å and all at 6.29 Å", "energy_meV_per_magnetic_atom": 16.8}, {"order": "spins opposed in none of the Co–Co pairs at 2.45 Å, all at 6.13 Å and none at 6.29 Å", "energy_meV_per_magnetic_atom": 17.4}, {"order": "spins opposed in all of the Co–Co pairs at 2.45 Å, all at 6.13 Å and none at 6.29 Å", "energy_meV_per_magnetic_atom": 238}]}, "ground_state": {"method": "r²SCAN", "program": "dft", "energy_above_hull_meV_per_atom": 30}, "notes_on_the_results": {"notes": ["By their coarse meshes of k-points, the list's energies can be several meV off.", "This is the lowest state found from 11 collinear starts. The list's distances and energies, per Co, are from rougher runs with fewer k-points, on the structure relaxed from parallel spins. With the two compared states relaxed and with the full k-points, the best other state lies 11.4 meV per Co higher. The list leaves out further states, from +18.3 up."]}}